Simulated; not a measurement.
{"formula": "Ba8Te4Se3S", "space_group": "R-3m", "property": "refractive index and optical absorption", "method": {"name": "r²SCAN+rVV10 by independent particles, moved to HSE06's gap, without excitons, local fields, phonons or spin–orbit coupling", "program": "dft", "known_error": "In our tests on 54 crystals with direct gaps over 1.2 eV, it missed the refractive index measured below the gap by 3% on average, while Abbe numbers were about a quarter too high, and absorption near the edge was often only half the measured."}, "notes": ["If p, d or f levels of Te form a band edge, spin–orbit coupling mixes them, which can brighten a weak or forbidden transition, though not one that parity forbids, and can shrink the spread between polarisations.", "The onsets share the error of HSE06's gap. In our tests on 150 semiconductors to which it gave 1 to 4 eV, HSE06 missed the measured gap by 0.3 eV on average, and was up to about 1 eV too narrow in ionic ones.", "The remaining notes are on the crystal's structure and ground state.", "The gap in r²SCAN+rVV10 is typically 20 to 30% too narrow, by our tests.", "With spin–orbit coupling a gap in r²SCAN+rVV10 is usually too narrow, so it needn't be nearer the real one than the gap without."], "caution": "Some of these results are doubtful; see the notes after them.", "structure": {"cell": {"a": 9.579, "c": 23.565}, "sites": [["Ba", "6c", 0, 0, 0.245], ["Ba", "18h", 0.1648, 0.8352, 0.5775], ["Te", "3a", 0, 0, 0], ["Te", "9e", 0.5, 0, 0], ["Se", "9d", 0.5, 0, 0.5], ["S", "3b", 0, 0, 0.5]], "relaxed_in": "r²SCAN+rVV10", "starting_structure": "a calculated one from the Alexandria database"}, "values": {"refractive_index_at_long_wavelengths": 2.27, "electronic_permittivity": 5.15, "refractive_index_at_589_nm": 2.45, "birefringence_at_long_wavelengths": 0.006, "birefringence_at_589_nm": 0.002, "abbe_number": null, "onset_of_direct_absorption_at_1_per_μm_eV": 2.7, "onset_above_band_gap_eV": 0.33, "onset_of_direct_absorption_at_10_per_μm_eV": 2.97, "direct_absorption_at_589_nm_per_μm": 0, "efficiency_of_an_ideal_solar_cell_0.5_μm_thick_by_direct_absorption_percent": 7.6}, "ground_state": {"method": "r²SCAN+rVV10", "program": "dft", "energy_above_hull_meV_per_atom": 19, "magnetic_order": "none"}, "notes_on_the_results": {"notes": ["Every transition is moved up by 0.43 eV, which makes the least direct gap 2.37 eV, as in HSE06. That is also its band gap.", "The transition across r²SCAN+rVV10's least direct gap, at Γ, is forbidden or nearly so: its Kane energy 2|p|²/m is under 0.01 eV. The first transition at that point whose mean Kane energy is 1 eV or more lies 0.33 eV higher.", "Direct absorption that is under 1 per μm, but can still matter in a thick piece, begins at the least direct gap of 2.37 eV.", "Some polarisation reaches 1 per μm at 2.69 eV, and at 2.82 eV all of them do, a spread of 0.12 eV. By axis, it is first reached at 2.69 eV across c and 2.82 eV along c.", "Up to 9 eV, the mean ε₂, smoothed, has a peak of 7.8 at 6.2 eV.", "The mean index rises by 0.2068 from 656 to 486 nm, for an Abbe number of 7.0, which doesn't count, since the crystal absorbs at or near those wavelengths.", "Sunlight (AM1.5G) offers 7.9 mA/cm² above the band gap of 2.37 eV, of which a film 500 nm thick on a mirror, with no reflection at its front, absorbs 4.0. With only the radiative loss of a perfect absorber with that gap, a film's efficiency would be 7.6%.", "Spin–orbit coupling, which is left out, narrows the band gap by 0.26 eV, and may move the onsets by as much."]}, "run_times": {"this_property": ["HSE06 single point with band energies (16 atoms, 16 k-points, bands at 2 k-points): 38 s on 16 vCPUs (AMD EPYC).", "r²SCAN+rVV10 single point with independent-particle optics, 2 runs (16 atoms, 3×3×3 k-mesh): 54 s (1 k-point for the optics, 75 empty bands) and 19 min (145 empty bands) on 4 vCPUs (AMD EPYC).", "Together these used 89 vCPU-minutes."]}}